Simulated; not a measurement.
{"formula": "AgBi2CuO2Se2", "space_group": "P-4m2", "property": "band gap under pressure", "method": {"name": "r²SCAN, from cells of slightly less and more volume with the shape and atoms relaxed, at 0 K", "program": "dft", "known_error": "In our tests of r²SCAN on nine mostly stiff crystals without moments, the gap's dE/d ln V was on average 1.0 eV from the measured one and its dE/dP 7 meV per GPa, though a soft crystal's error per GPa can be many times that."}, "notes": ["The remaining notes are on the crystal's structure and ground state.", "r²SCAN binds monovalent Cu in oxides too weakly against divalent Cu and the metal, by about 0.1 eV for each Cu atom in our test against measurement. So it makes Cu₂O unstable against CuO and Cu, though the real one is stable.", "The ground state's two gaps alone don't show whether spin–orbit coupling has inverted the bands.", "r²SCAN puts Cu's and Ag's filled d levels too high, so such a compound's gap is typically 0.6 to 1.1 eV too narrow, and can close.", "With spin–orbit coupling a gap in r²SCAN is usually too narrow, unless the bands are inverted, so it needn't be nearer the real one than the gap without."], "caution": "Some of these results are doubtful; see the notes after them.", "values": {"gap_slope_with_pressure_meV_per_GPa": 25.8, "gap_slope_with_log_volume_eV": -2.11, "least_direct_gap_slope_with_log_volume_eV": -4.62, "hydrostatic_bulk_modulus_GPa": 81.9}, "structure": {"cell": {"a": 3.949, "c": 9.36}, "sites": [["Ag", "1a", 0, 0, 0], ["Bi", "2g", 0, 0.5, 0.367], ["Cu", "1b", 0.5, 0.5, 0], ["O", "1c", 0.5, 0.5, 0.5], ["O", "1d", 0, 0, 0.5], ["Se", "2g", 0, 0.5, 0.8104]], "relaxed_in": "r²SCAN", "starting_structure": "a calculated one from the Open Quantum Materials Database"}, "ground_state": {"method": "r²SCAN", "program": "dft", "energy_above_hull_meV_per_atom": 27, "band_gap_eV": 0.65, "band_gap_with_spin_orbit_eV": 0.39, "magnetic_order": "none"}, "notes_on_the_results": {"notes": ["With 2% less and more volume (steps of 0.02 in ln V), and the shape and atoms relaxed, the pressure changes by +1.72 and −1.56 GPa, which is a bulk modulus of 81.9 GPa. Each 1% of volume changes a by 0.25% and c by 0.50%.", "The r²SCAN gap changes by +41 meV when squeezed and by −44 meV when stretched, so dE/d ln V is −2.11 eV and dE/dP is 25.8 meV per GPa.", "The least direct gap changes by +91 meV when squeezed and by −93 meV when stretched, so its dE/d ln V is −4.62 eV and its dE/dP is 56.4 meV per GPa.", "A small strain leads to a lower energy, so the structure may be unstable, and these results are for it with its symmetry kept.", "Spin–orbit coupling may invert the bands, and these values, which leave it out, could then be far off."]}, "run_times": {"this_property": ["r²SCAN relaxation in a fixed cell, 7 runs (8 atoms, 256 k-points): from 16 s (1 step) to 36 s (3 steps) on 4 vCPUs (AMD EPYC), summing to 2.9 min.", "r²SCAN single point with band energies, 3 runs (8 atoms, bands at 26 k-points): from 13 s (144 k-points) to 15 s (192 k-points) on 4 vCPUs (AMD EPYC), summing to 41 s.", "Together these used 14 vCPU-minutes."]}}